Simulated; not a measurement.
{"formula": "Sr2Bi2S5", "space_group": "P-3m1", "property": "band gap", "method": {"name": "HSE06, without phonons or spin–orbit coupling, but for the values that name the coupling", "program": "dft", "known_error": "In our tests on 56 compounds of Tl, Pb or Bi, HSE06 without spin–orbit coupling missed the measured gap by 0.5 eV on average, and was usually too wide."}, "notes": ["The change that spin–orbit coupling makes to the gap is from HSE06 made self-consistent with it.", "In our tests on 16 gaps under 4 eV, HSE06 with the coupling was 0.2 eV narrower than measured on average, and it can be 1 eV narrower in an ionic crystal."], "structure": {"cell": {"a": 4.129, "c": 16.234}, "sites": [["Sr", "2d", "1/3", "2/3", 0.1094], ["Bi", "2c", 0, 0, 0.3321], ["S", "1a", 0, 0, 0], ["S", "2d", "1/3", "2/3", 0.4157], ["S", "2d", "1/3", "2/3", 0.7826]], "relaxed_in": "r²SCAN+rVV10", "starting_structure": "a calculated one, made by putting other elements into a structure from the Materials Project or the Crystallography Open Database and relaxing it with the learned potential PET-OMat"}, "values": {"band_gap_eV": 1.79, "gap_type": "direct", "valence_top_at": "Γ", "conduction_bottom_at": "Γ", "least_direct_gap_eV": 1.79, "band_gap_with_spin_orbit_eV": 1.17, "least_direct_gap_with_spin_orbit_eV": 1.17}, "ground_state": {"method": "r²SCAN+rVV10", "program": "dft", "energy_above_hull_meV_per_atom": 57, "band_gap_eV": 1.4, "band_gap_with_spin_orbit_eV": 0.83, "magnetic_order": "none"}, "run_times": {"this_property": ["HSE06 single point with band energies (9 atoms, 98 k-points, bands at 2 k-points): 32 s on 16 vCPUs (Intel Xeon).", "HSE06 single point (9 atoms, 16 k-points): 5 s on 16 vCPUs (Intel Xeon).", "HSE06+SOC single point (9 atoms, 16 k-points): 30 s on 16 vCPUs (Intel Xeon).", "Together these used 18 vCPU-minutes."]}}